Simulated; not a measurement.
{"formula": "V4MnSi3", "space_group": "I4/mcm", "property": "electric field gradients and quadrupole couplings", "method": {"name": "r²SCAN", "program": "dft", "known_error": "In our tests on 74 crystals, none a known magnet or with a U, 83 quadrupole couplings lay typically 10% from the measured ones, but small ones can be far off, and in four salts with nearly degenerate d orbitals Fe's Mössbauer splittings were mostly 1.6 to 3 times too large."}, "notes": ["The gradients are for atoms at rest. Vzz is the tensor's principal value of largest size. A coupling is the size of eQVzz/h, for the isotope's tabulated quadrupole moment Q (Stone, IAEA, INDC(NDS)-0833, 2021). A site's number counts its element's sites in the structure's order.", "The remaining notes are on the crystal's structure and ground state.", "r²SCAN can give a metal moments that are too large, or that the real one lacks, and can choose the wrong order."], "caution": "Some of these results are doubtful; see the notes after them.", "structure": {"cell": {"a": 9.29, "c": 4.699}, "sites": [["V", "16k", 0.0785, 0.2233, 0], ["Mn", "4b", 0, 0.5, 0.25], ["Si", "4a", 0, 0, 0.25], ["Si", "8h", 0.1619, 0.6619, 0]], "relaxed_in": "r²SCAN", "starting_structure": "a guess, made by putting other elements into a known structure and scaling its cell"}, "values": {"sites": {"V": {"Vzz_1e21_V_per_m2": -2.84, "asymmetry": 0.14, "Vzz_axis": "at right angles to c", "isotope": "51V", "quadrupole_coupling_size_MHz": 3.58, "highest_NQR_line_MHz": 0.765}, "Mn": {"Vzz_1e21_V_per_m2": -4.49, "asymmetry": 0.73, "isotope": "55Mn", "quadrupole_coupling_size_MHz": 35.8, "highest_NQR_line_MHz": 9.9}, "Si1": {"Vzz_1e21_V_per_m2": 2.54, "asymmetry": 0.04}, "Si2": {"Vzz_1e21_V_per_m2": 2.95, "asymmetry": 0.13}}}, "ground_state": {"method": "r²SCAN", "program": "dft", "energy_above_hull_meV_per_atom": 6, "magnetic_order": "antiferromagnetic"}, "notes_on_the_results": {"notes": ["Among the atoms of V, Vzz lies along 4 different directions.", "By Löwdin's projections, V's d orbitals hold 4.08 electrons, and dxy + dx²−y² − (dxz + dyz)/2 − dz² is −0.15, with z along the axis of Vzz. These counts move charge from anions to cations, so they compare only between sites with like neighbours, and to about 0.03 electron. A positive imbalance makes Vzz more positive, but uneven p orbitals, which aren't counted, often outweigh it.", "At Mn, Si1 and Si2, a coarser mesh of k-points may change the gradient by up to a quarter, or by 0.04 × 10²¹ V/m² where it is small.", "The gradients are those of the magnetic state, whose order, uneven filling of the orbitals or slight distortion can give a site a gradient or an asymmetry that the structure's symmetry forbids. Where it makes a site's atoms differ, the largest is given. Vzz runs from −2.84 to −2.16 at V and from +2.86 to +2.95 at Si2. An NQR line leaves out the hyperfine field of that order, which would split it.", "The remaining notes are on the crystal's structure and ground state.", "A non-collinear magnetic order, of which none was calculated, is likely to be lower.", "In its magnetic order, a distortion shifts atoms by up to 0.03 Å, which is averaged out in the structure that is given."]}, "run_times": {"this_property": ["r²SCAN single point with electric field gradients, 2 runs (32 atoms, spin-polarised): 1.9 min (144 k-points) and 3.7 min (280 k-points) on 16 vCPUs (AMD EPYC).", "r²SCAN single point (32 atoms, 324 k-points, spin-polarised): 5.0 min on 16 vCPUs (AMD EPYC).", "Together these used 2.8 vCPU-hours."]}}